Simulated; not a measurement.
{"formula": "YAgSe2", "space_group": "P2_12_12_1", "property": "Seebeck coefficient against doping and temperature", "of": {"carriers": "holes"}, "method": {"name": "Boltzmann equation at a constant relaxation time, on HSE06's bands with spin–orbit coupling, as our own script fitted them to its levels and r²SCAN's", "program": "The DFT code and BoltzTraP2 26.3.1", "known_error": "In our only tests with gaps over 1 eV in r²SCAN, on three oxides and TiCoSb, whose gaps reach 2.2 eV, it fell short of all 14 measured coefficients, typically by a third. Our checks add no k-points between the lines that a note describes, so a value can occasionally be off by several times what they show, above all where many bands cross near an edge, as in a supercell."}, "notes": ["Each mass is that of one parabolic band with as many holes and the same conductivity or Seebeck coefficient.", "The values without an axis are for grains of all orientations side by side.", "While one sign of carrier conducts, the coefficient depends on how the relaxation time changes with energy, and not on its length. The second set of values has scattering in proportion to the density of states, which in doped crystals missed measurements by more, nearly always falling short, and sometimes had the wrong sign.", "Doping only moves the Fermi level in the static crystal's bands, which is crude at 10²¹ per cm³. Phonon drag and polarons are left out, and whether the crystal can be so doped or so heated isn't calculated.", "The remaining notes are on the crystal's structure and ground state.", "A real form can lie above another if it is made at high pressure or temperature. DFT can also misrank two forms, as r²SCAN puts rutile above anatase, and hcp Co above bcc.", "r²SCAN puts Cu's and Ag's filled d levels too high, so such a compound's gap is typically 0.6 to 1.1 eV too narrow, and can close."], "caution": "Some of these results are doubtful; see the notes after them.", "structure": {"cell": {"a": 4.243, "b": 6.821, "c": 13.787}, "sites": [["Ag", "4a", 0.005, 0.2051, 0.3743], ["Y", "4a", 0.2302, 0.7055, 0.3725], ["Se", "4a", 0.2305, 0.5905, 0.7262], ["Se", "4a", 0.2349, 0.991, 0.5258]], "relaxed_in": "r²SCAN", "starting_structure": "a calculated one from the Materials Project"}, "values": {"net_doping_per_cm3": [1e+18, 1e+19, 1e+20, 1e+21], "seebeck_coefficient_microvolt_per_K": {"300 K": [419, 226, 76, 30], "600 K": [512, 316, 142, 60], "900 K": [579, 382, 201, 93]}, "seebeck_coefficient_with_scattering_by_density_of_states_microvolt_per_K": {"300 K": [372, 182, 40, -4], "600 K": [453, 258, 81, -11], "900 K": [504, 307, 120, -6]}, "seebeck_coefficient_by_axis_microvolt_per_K": {"a": {"300 K": [421, 229, 80, 33], "600 K": [521, 326, 155, 65], "900 K": [594, 397, 216, 97]}, "b": {"300 K": [418, 226, 77, 31], "600 K": [513, 318, 144, 65], "900 K": [582, 385, 204, 101]}, "c": {"300 K": [417, 225, 72, null], "600 K": [504, 308, 129, null], "900 K": [561, 364, 180, null]}}, "conductivity_over_relaxation_time_1e18_per_ohm_m_s": {"300 K": [0.049, 0.49, 4.4, 25], "600 K": [0.044, 0.44, 4.0, 24], "900 K": [0.038, 0.38, 3.5, 22]}, "conductivity_over_relaxation_time_by_axis_1e18_per_ohm_m_s": {"a": {"300 K": [0.036, 0.36, 3.4, 25], "600 K": [0.034, 0.34, 3.2, 23], "900 K": [0.031, 0.31, 2.9, 21]}, "b": {"300 K": [0.064, 0.64, 5.8, 34], "600 K": [0.058, 0.58, 5.3, 32], "900 K": [0.051, 0.5, 4.6, 30]}, "c": {"300 K": [0.047, 0.46, 4.1, null], "600 K": [0.041, 0.41, 3.6, null], "900 K": [0.033, 0.33, 2.9, null]}}, "undoped_seebeck_coefficient_microvolt_per_K": {"900 K": 131}, "undoped_seebeck_coefficient_with_scattering_by_density_of_states_microvolt_per_K": {"900 K": 818}, "undoped_seebeck_coefficient_by_axis_microvolt_per_K": {"a": {"900 K": -517}, "b": {"900 K": 632}, "c": {"900 K": 811}}, "undoped_conductivity_over_relaxation_time_1e18_per_ohm_m_s": {"900 K": 1.7e-05}, "undoped_conductivity_over_relaxation_time_by_axis_1e18_per_ohm_m_s": {"a": {"900 K": 2.3e-05}, "b": {"900 K": 1.7e-05}, "c": {"900 K": 9.9e-06}}, "undoped_carriers_of_each_sign_per_cm3": {"900 K": 250000000000000.0}, "fermi_level_below_the_valence_band_top_eV": {"300 K": [-0.06, 0.01, 0.13, 0.41], "600 K": [-0.18, -0.06, 0.1, 0.39], "900 K": [-0.33, -0.15, 0.06, 0.36]}, "conductivity_mass_in_electron_masses": {"300 K": [0.58, 0.58, 0.64, 1.1], "600 K": [0.63, 0.64, 0.7, 1.2], "900 K": [0.74, 0.74, 0.81, 1.3]}, "seebeck_mass_in_electron_masses": {"300 K": [0.56, 0.56, 0.57, 0.99], "600 K": [0.58, 0.58, 0.61, 1.0], "900 K": [0.65, 0.65, 0.7, 1.1]}, "highest_power_factor_over_relaxation_time_1e10_W_per_m_K2_s": {"300 K": 3.0, "600 K": 8.7, "900 K": 19}, "doping_at_that_power_factor_per_cm3": {"300 K": 3e+19, "600 K": 8e+20, "900 K": 1e+21}, "seebeck_coefficient_at_that_power_factor_microvolt_per_K": {"300 K": 138, "600 K": 66, "900 K": 93}, "with_a_coefficient_of_at_least_100_microvolt_per_K": {"highest_power_factor_over_relaxation_time_1e10_W_per_m_K2_s": {"600 K": 8.2, "900 K": 18}, "doping_at_that_power_factor_per_cm3": {"600 K": 1e+20, "900 K": 8e+20}, "seebeck_coefficient_at_that_power_factor_microvolt_per_K": {"600 K": 125, "900 K": 101}}, "gap_of_these_bands_eV": 2.05}, "ground_state": {"method": "r²SCAN", "program": "dft", "energy_above_hull_meV_per_atom": 10, "magnetic_order": "none"}, "notes_on_the_results": {"notes": ["The bands are r²SCAN's, corrected by a fit to HSE06's own levels at 47 k-points. Near the edges the fit misses a point that is left out of it by about 6 meV, on average.", "The bands have a gap of 2.05 eV, against a gap of 1.57 eV in r²SCAN with spin–orbit coupling.", "The sums count the calculated bands' states within 1.2 eV of the band edges, with BoltzTraP2's limit on the Fermi function's argument (fd._FD_XMAX) set to 60. For the second set, our script finds the mean squared velocity at each energy in bins of 0.005 meV, on up to eight randomly shifted k-meshes.", "BoltzTraP2 interpolated the bands from 610 k-points that symmetry leaves distinct, and misses further points near the edges by about 1 meV. The crystal's lattice planes lie up to 13.8 Å apart, so each k-point near a band edge was put on a line of 16 across the zone, at right angles to those planes. As a check, the sums were repeated with lines of half as many, and with a Fourier series that is smoother from one line to the next, each time with other random shifts. That changes the given tables of Seebeck coefficients and conductivities by 5% or less, with a coefficient's size taken as at least 86 μV/K and at most 500. Any that it changes by over 5%, or doesn't give, is null, as is an axis's coefficient wherever its conductivity is. So is any mass or power factor that rests on one, or itself changes by over 10%, or whose best doping isn't settled.", "The undoped values hang on the gap, and the coefficient above all on the assumption that electrons and holes have the same relaxation time. At 900 K they hold only for a perfect crystal, since a real one's defects can outnumber so few carriers. At 300 and 600 K so few carriers cross the gap that they aren't given.", "The highest power factor is sought among the dopings of 10¹⁷ to 10²¹ per cm³ that give the coefficient the carriers' own sign, and leave the Fermi level within 0.5 eV of the gap. At 900 K it is still rising at one of those limits. At 600 and 900 K its coefficient is under 100 μV/K in size, so the carriers' own conduction of heat would leave a poor thermoelectric.", "The remaining notes are on the crystal's structure and ground state.", "The crystal lies 10 meV per atom above another structure of this formula, one built by analogy with a form of YAgTe₂, in space group P-42_1m."]}, "run_times": {"this_property": ["r²SCAN+SOC single point with band energies, 8 runs (16 atoms, 24 k-points): from 21 s (bands at 6 k-points) to 2.1 min (bands at 44 k-points) on 16 vCPUs, summing to 10 min.", "Gaussian-process model of a hybrid's correction to the bands, 4 runs: 2 to 3 s each on 4 vCPUs (AMD EPYC), summing to 10 s.", "HSE06+SOC single point with band energies, 6 runs (16 atoms, 8 k-points, light settings): from 2.4 min to 6.5 min (both of those: bands at 9 k-points) on 32 vCPUs, summing to 23 min.", "r²SCAN+SOC single point with band energies, 8 runs (16 atoms, 24 k-points): from 53 s to 4.8 min (both of those: bands at 55 k-points) on 16 vCPUs (Intel Xeon), summing to 15 min.", "BoltzTraP2, band interpolation and Boltzmann transport, 3 runs (16 atoms, 26 bands): from 24 s to 36 s (both of those: 610 irreducible k-points) on 4 vCPUs (AMD EPYC), summing to 92 s.", "Together these used 19 vCPU-hours."]}}